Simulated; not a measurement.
{"formula": "Ba5Au2Ga", "space_group": "I4/mcm", "property": "relaxed structure and formation energy", "method": {"name": "r²SCAN", "program": "dft", "known_error": "On alloys and other crystals with few anions or none in our tests, it missed measured formation enthalpies by 0.05 eV per atom and volumes by 1.5% on average. Its competing phases and elements may have used any of our builds. Put on one zero, their energies agreed within 0.13 meV per atom in nine of ten, but about one magnetic run in fifty ended in another state."}, "notes": ["A learned potential took the relaxation's first steps, and DFT finished it. No distortion of lower symmetry was looked for, except any that an order of spins or orbitals brings, so the crystal may be unstable against one.", "The values with spin–orbit coupling rest on a further run, with no atom moved and the spins started along c. All the others leave it out.", "The hull is built from a list of measured and predicted phases of these elements, in the same method. Most of those were relaxed by a learned potential and then loosely by DFT, which in a few left the potential's cell as it was.", "In our tests the cohesive energies of 22 transition metals missed by 0.4 eV per atom on average, and a compound carries its elements' errors in proportion.", "The states at the Fermi level are averaged over about 0.1 eV.", "A label such as Ba1 counts that element's sites, in the structure's order.", "The formation energy is relative to bcc Ba, fcc Au and α-Ga.", "Our list of phases has no other structure of this formula, so none was compared."], "caution": "Some of these results are doubtful; see the notes after them.", "values": {"formation_energy_eV_per_atom": -0.516, "energy_above_hull_meV_per_atom": 29, "cohesive_energy_eV_per_atom": 3.0, "band_gap_eV": 0.0, "states_at_fermi_level_per_eV_per_atom": 0.81, "unenhanced_sommerfeld_coefficient_mJ_per_K2_per_mol_of_atoms": 1.9, "density_g_per_cm3": 6.16, "volume_Å3_per_atom": 38.78, "magnetic_order": "ferromagnetic", "kind_of_order_is_decided_in_this_method": false, "net_moment_μB_per_formula_unit": 0.42, "formation_energy_with_spin_orbit_eV_per_atom": -0.52, "band_gap_with_spin_orbit_eV": 0.0, "states_at_fermi_level_with_spin_orbit_per_eV_per_atom": 0.85, "dimensions_of_bonding": 3, "is_polar": false, "nearest_neighbours_Å": {"Au–Au": 3.0, "Ba–Au": 3.45, "Ba–Ga": 3.7}, "neighbours": {"Ba1": "4 Au at 3.53 Å, 2 Ga at 3.96 Å and 8 Ba at 3.98 Å", "Ba2": "3 Au (1 at 3.45 and 2 at 3.46 Å), 2 Ga at 3.70 Å and 4 Ba (1 at 3.93, 2 at 3.98 and 1 at 4.30 Å)", "Au": "1 Au at 3.00 Å and 8 Ba (2 at 3.45, 4 at 3.46 and 2 at 3.53 Å)", "Ga": "10 Ba (8 at 3.70 and 2 at 3.96 Å)"}, "lowest_mixture_of_other_formulas": [{"formula": "Ba2Au", "space_group": "Fd-3m", "share_of_atoms": 0.643, "formation_energy_eV_per_atom": -0.562, "structure_is_from": "Alexandria"}, {"formula": "Ba8Ga7", "space_group": "P2_13", "share_of_atoms": 0.268, "formation_energy_eV_per_atom": -0.468, "structure_is_from": "the Materials Project"}, {"formula": "Ba3Au2", "space_group": "R-3", "share_of_atoms": 0.089, "formation_energy_eV_per_atom": -0.657, "structure_is_from": "the Materials Project"}], "energy_above_that_mixture_meV_per_atom": 29}, "structure": {"cell": {"a": 8.852, "c": 15.834}, "sites": [["Ba", "4c", 0, 0, 0], ["Ba", "16l", 0.1718, 0.6718, 0.1423], ["Au", "8h", 0.3802, 0.8802, 0], ["Ga", "4a", 0, 0, 0.25]], "relaxed_in": "r²SCAN", "before_relaxation": {"source": "a calculated one from the Alexandria database", "space_group": "I4/mcm", "cell": {"a": 8.932, "c": 16.037}, "sites": [["Ba", "4c", 0, 0, 0], ["Ba", "16l", 0.1715, 0.6715, 0.1413], ["Au", "8h", 0.3781, 0.8781, 0], ["Ga", "4a", 0, 0, 0.25]]}}, "notes_on_the_results": {"notes": ["The relaxed crystal is itself among the listed phases, one from Alexandria.", "The magnetic order is undecided, since no order with opposed spins was tried. DFT often gives a metal weak moments that the real one lacks, so this one's may not be real."]}, "run_times": {"relaxation_and_ground_state": ["The learned potential PET-MAD, first guess at the structure, which DFT may not use (16 atoms): 9 s on 4 vCPUs (AMD EPYC).", "r²SCAN single point, 2 runs (16 atoms): 17 s (75 k-points, light settings) and 26 s (16 k-points, spin-polarised) on 4 vCPUs (AMD EPYC).", "r²SCAN single point, 2 runs (16 atoms, 75 k-points, spin-polarised, light settings): 8 to 12 s each on 16 vCPUs (AMD EPYC).", "r²SCAN relaxation, 4 runs (16 atoms): from 17 s (144 k-points, spin-polarised, 2 steps) to 39 s (75 k-points, spin-polarised, 7 steps) on 16 vCPUs (AMD EPYC), summing to 93 s.", "r²SCAN single point with band energies (16 atoms, 144 k-points, bands at 61 k-points, spin-polarised): 48 s on 16 vCPUs (AMD EPYC).", "r²SCAN single point with density of states (16 atoms, 32 k-points, 256-point k-mesh for the density of states, spin-polarised): 23 s on 16 vCPUs (AMD EPYC).", "r²SCAN+SOC single point with density of states (16 atoms, 32 k-points, 256-point k-mesh for the density of states): 63 s on 16 vCPUs (AMD EPYC).", "Together these used 69 vCPU-minutes."]}}